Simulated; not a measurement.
{"formula": "Pt6CuGa", "space_group": "Fm-3m", "property": "electric field gradients and quadrupole couplings", "method": {"name": "r²SCAN", "program": "dft", "known_error": "These runs use's own PAW data, which differ from the ground state's."}, "notes": ["The gradients are for atoms at rest. Vzz is the tensor's principal value of largest size.", "Spin–orbit coupling is left out, which can move the gradients at and beside Pt. In our tests it moved some heavy elements' by next to nothing, and Bi's in Bi₂Se₃ by over half.", "We haven't compared a gradient at Pt with measurement, so the known error doesn't cover it."], "values": {"sites": {"Pt": {"Vzz_1e21_V_per_m2": -8.8, "asymmetry": 0.39, "Vzz_axis": "along ⟨100⟩"}, "Cu": {"Vzz_1e21_V_per_m2": 0.0}, "Ga": {"Vzz_1e21_V_per_m2": 0.0}}}, "structure": {"cell": {"a": 7.777}, "sites": [["Pt", "24d", 0, 0.25, 0.25], ["Cu", "4a", 0, 0, 0], ["Ga", "4b", 0.5, 0.5, 0.5]], "relaxed_in": "r²SCAN", "starting_structure": "a calculated one, made by putting other elements into a structure from the Materials Project or the Crystallography Open Database and relaxing it with the learned potential PET-OMat"}, "ground_state": {"method": "r²SCAN", "program": "dft", "energy_above_hull_meV_per_atom": 35, "magnetic_order": "none"}, "notes_on_the_results": {"notes": ["By Löwdin's projections in the DFT code, Pt's d orbitals hold 8.96 electrons, and dxy + dx²−y² − (dxz + dyz)/2 − dz² is +0.09, with z along the axis of Vzz. These counts move charge from anions to cations, so they compare only between sites with like neighbours, and to about 0.03 electron. A positive imbalance makes Vzz more positive, but uneven p orbitals, which aren't counted, often outweigh it.", "The gradient at Pt is what is left of large parts that cancel."]}, "run_times": {"this_property": ["r²SCAN single point with electric field gradients (8 atoms, 15×15×15 k-mesh): 40 s on 4 vCPUs (Intel Xeon).", "r²SCAN single point with electric field gradients on a coarser k-mesh as a check (8 atoms, 12×12×12 k-mesh): 30 s on 4 vCPUs (Intel Xeon).", "r²SCAN single point (8 atoms, 9×9×9 k-mesh): 12 s on 4 vCPUs (AMD EPYC).", "Together these used 5.5 vCPU-minutes."]}}